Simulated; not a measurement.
{"formula": "HfAg", "space_group": "P4/nmm", "property": "relaxed structure and ground state", "method": {"name": "optB86b-vdW", "program": "VASP 6.6.1", "in_general": "The crystal is relaxed with density functional theory in VASP, a plane-wave PAW code, using optB86b-vdW, a nonlocal van der Waals functional, with spin. DFT starts from a learned potential's guess (PET-MAD or PET-OMat) where that lies near the starting structure, and from the starting structure too where the guess goes far. A few collinear magnetic orders are tried wherever a moment survives, and the relaxation keeps the starting symmetry unless such an order lowers it. All this is at 0 K, for perfectly ordered crystals, without zero-point energy, spin–orbit coupling or a Hubbard U. VASP gives the energies, forces and stresses, and our own optimiser moves the atoms and the cell, with the stress corrected for the finite cutoff."}, "values": {"volume_Å3_per_atom": 19.11, "density_g_per_cm3": 12.44, "formation_energy_eV_per_atom": -0.139, "band_gap_eV": 0.0, "magnetic_order": "none"}, "structure": {"origin_choice": 2, "cell": {"a": 3.412, "c": 6.567}, "sites": [["Hf", "2c", 0.25, 0.25, 0.1408], ["Ag", "2c", 0.25, 0.25, 0.6159]], "relaxed_in": "optB86b-vdW", "starting_structure": "a calculated one from the Materials Project", "before_relaxation": {"space_group": "P4/nmm", "origin_choice": 2, "cell": {"a": 3.422, "c": 6.572}, "sites": [["Hf", "2c", 0.25, 0.25, 0.1415], ["Ag", "2c", 0.25, 0.25, 0.6159]]}}, "notes_on_the_results": {"notes": ["Relaxed HfAg: space group P4/nmm, 4 atoms in the primitive cell, 19.11 Å³ per atom, 12.44 g/cm³", "Neighbours: Hf has 6 Ag (4 at 2.89, 1 at 3.12 and 1 at 3.45 Å) and 8 Hf (4 at 3.04 and 4 at 3.41 Å). Ag has 4 Ag at 2.85 Å and 6 Hf (4 at 2.89, 1 at 3.12 and 1 at 3.45 Å) [4 more Ag at 3.41 Å].", "Formation energy: −0.139 eV per atom, from hcp Hf (space group P6_3/mmc) and fcc Ag (space group Fm-3m).", "Magnetism: no moments. No lower state came from starting with parallel or opposed spins.", "Band gap (optB86b-vdW): none, so it is a metal. The density of states at the Fermi level, averaged over about 0.1 eV, is 0.53 per eV per atom."]}, "run_times": {"this_calculation": ["VASP, optB86b-vdW single point, 10 runs (light settings): from 19 s (4 atoms, 64 k-points, spin-polarised) to 3.1 min (8 atoms, 150 k-points, spin-polarised) on 16 vCPUs (AMD EPYC), summing to 11 min.", "The learned potential PET-OMat, finite-difference Hessian to precondition DFT's relaxation, 2 runs (4 atoms): 8 to 9 s each on 4 vCPUs (Intel Xeon).", "VASP, optB86b-vdW relaxation, 2 runs (4 atoms, 3 steps): 97 s (294 k-points) and 3.0 min (1,440 k-points) on 16 vCPUs (AMD EPYC).", "VASP, optB86b-vdW single point with band energies (4 atoms, 576 k-points, bands at 158 k-points): 62 s on 16 vCPUs (AMD EPYC).", "Together these used 4.5 vCPU-hours."]}}